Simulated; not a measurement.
{"formula": "TlNp2Br6", "space_group": "C2/m", "property": "refractive index and optical absorption", "method": {"name": "r²SCAN+rVV10 by independent particles, moved to HSE06's gap, without excitons, local fields, phonons or spin–orbit coupling", "program": "dft", "known_error": "We have no test on magnets, and in our tests on 54 other crystals with direct gaps over 1.2 eV, it missed the refractive index measured below the gap by 3% on average."}, "notes": ["Spin–orbit coupling, which is left out, splits a partly filled f shell, and may change the gap and this spectrum markedly.", "The onsets share the error of HSE06's gap. We have no test on such magnets, and in our tests on four magnetic dioxides of actinides HSE06 missed the measured gap by 0.3 eV on average.", "Coordinates of k are in the reciprocal axes of the conventional cell.", "The remaining notes are on the crystal's structure and ground state.", "A partly filled 5f shell has several states in r²SCAN, and a calculation can end in one that is up to 0.1 eV per atom above the lowest, with another gap and another ranking of the magnetic orders. An order of the 5f electrons can distort a crystal far more here than it really does: in our tests it strained a cubic one by 3.5%.", "The ground state's moments on neptunium are the spins alone, without the orbital moments that spin–orbit coupling brings. The real moments on neptunium, and their order, may be quite different, or they may vanish.", "r²SCAN puts the filled 5f levels of neptunium too high and the empty ones too low, so the real gap may be much wider than r²SCAN's, as it was by 1.5 to 2 eV in our tests of three dioxides.", "r²SCAN+rVV10 can choose the wrong magnetic order, or give one to a crystal that really has none."], "caution": "Some of these results are doubtful; see the notes after them.", "structure": {"cell": {"a": 7.706, "b": 12.414, "c": 7.047, "beta": 92}, "sites": [["Tl", "2a", 0, 0, 0], ["Np", "4h", 0, 0.3452, 0.5], ["Br", "4i", 0.3492, 0, 0.756], ["Br", "8j", 0.1863, 0.1871, 0.2596]], "relaxed_in": "r²SCAN+rVV10", "starting_structure": "a calculated one from the Alexandria database"}, "values": {"refractive_index_at_long_wavelengths": 2.11, "electronic_permittivity": 4.47, "refractive_index_at_589_nm": 2.06, "refractive_index_at_589_nm_by_polarisation": {"at 17° from c": 1.97, "along b": 2.05, "at 15° from a": 2.17}, "birefringence_at_long_wavelengths": 0.19, "birefringence_at_589_nm": 0.198, "abbe_number": null, "onset_of_direct_absorption_at_1_per_μm_eV": 1.12, "onset_above_band_gap_eV": 0.07, "onset_of_direct_absorption_at_10_per_μm_eV": 3.0, "direct_absorption_at_589_nm_per_μm": 2.5, "efficiency_of_an_ideal_solar_cell_0.5_μm_thick_by_direct_absorption_percent": 28.2}, "ground_state": {"method": "r²SCAN+rVV10", "program": "dft", "energy_above_hull_meV_per_atom": 175, "magnetic_order": "ferromagnetic", "kind_of_order_is_decided_in_this_method": false}, "notes_on_the_results": {"notes": ["Every transition is moved up by 0.71 eV, which makes the least direct gap 1.12 eV, as in HSE06. The band gap in HSE06 is 1.05 eV, and without phonons nothing is absorbed between the two.", "The transition across r²SCAN+rVV10's least direct gap, at a point near k = (0.33, 0, 0.43), is weak: its Kane energy 2|p|²/m is 0.02 eV, as a mean over polarisations. No transition at that point up to 3.0 eV higher has a mean Kane energy of 1 eV.", "Some polarisation reaches 1 per μm at 1.12 eV, and at 1.35 eV all of them do, a spread of 0.23 eV. The first polarisation lies at 16° from c and the last along b, 90° apart.", "Up to 8 eV, the mean ε₂, smoothed by 0.1 eV, has peaks of 1.8 at 1.6 eV, 2.1 at 3.3 eV and 5.2 at 6.8 eV.", "Light of 589 nm lies above the direct gap, so the index there is the real part of a complex one, which we haven't tested and which can change fast with the wavelength. The mean index rises by 0.3676 from 656 to 486 nm, for an Abbe number of 2.9, which doesn't count, since the crystal absorbs at or near those wavelengths.", "The mean indices, the absorption, its onsets and the efficiency are from n and k averaged over the three principal polarisations, whose permittivities are the eigenvalues of the complex tensor. The electronic permittivity is the mean of those eigenvalues in the static limit, and so needn't be the mean index squared. At 589 nm the three polarisations have indices of 1.99, 2.05 and 2.15, and coefficients 4πk/λ of 1.1, 1.5 and 4.8 per μm. The principal polarisations aren't all linear here, so their indices differ from those of linear ones, which give the birefringence. The onsets that are given for single polarisations are for linear ones, which needn't be these. Where the polarisations differ much, a real film or powder can be far from their mean, depending on its grains' size and orientation.", "Sunlight (AM1.5G) offers 45.6 mA/cm² above the band gap of 1.05 eV, of which a film 500 nm thick on a mirror, with no reflection at its front, absorbs 40.5 by direct transitions. With only the radiative loss of a perfect absorber with that gap, a film's efficiency would be 28.2%. That is as uncertain as the absorption near the edge.", "The shift exceeds the gap that it corrects, so the strength of the absorption near the edge is uncertain. Where that absorption is strong, the index is uncertain too, even at long wavelengths. In a magnet one shift for all transitions is crude, and those within an ion's own shell, which colour many such crystals, are missing. With Tl and Np, spin–orbit coupling could lower the edge by anything from almost nothing to about 1.2 eV, and no value from this spectrum is corrected for that. If p, d or f levels of Tl and Np form a band edge, spin–orbit coupling mixes them, which can brighten a weak or forbidden transition, though not one that parity forbids, and can shrink the spread between polarisations. r²SCAN+rVV10 misplaces the f levels of Np, so the transitions from or to them are unreliable.", "The remaining notes are on the crystal's structure and ground state.", "The crystal's relaxation began in space group P-31m with 9 atoms in the primitive cell, and didn't keep that symmetry."]}, "run_times": {"this_property": ["HSE06 single point with band energies, 2 runs (9 atoms, 3×3×3 k-mesh, bands at 8 k-points, spin-polarised): 4.0 to 6.7 min each on 16 vCPUs (AMD EPYC).", "PBEsol+U single point, 2 runs (9 atoms, 8 k-points, spin-polarised): 6 to 41 s each on 4 vCPUs (AMD EPYC).", "PBEsol+U search for the lowest filling of the orbitals (9 atoms, 8 k-points, spin-polarised, light settings): 15 s on 4 vCPUs (AMD EPYC).", "r²SCAN+rVV10 single point with independent-particle optics, 2 runs (9 atoms, 64 k-points, spin-polarised): 49 s (1 k-point for the optics, 37 empty bands) and 3.0 min (82 empty bands, k·p interpolation between the k-points) on 16 vCPUs (AMD EPYC).", "Together these used 3.9 vCPU-hours."]}}